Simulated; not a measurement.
{"formula": "Zn4Si2O7(OH)2·H2O", "space_group": "Imm2", "property": "Seebeck coefficient against doping and temperature", "of": {"carriers": "holes"}, "method": {"name": "Boltzmann equation at a constant relaxation time, on r²SCAN's bands with spin–orbit coupling", "program": "The DFT code and BoltzTraP2 26.3.1", "known_error": "In our only tests with gaps over 1 eV in r²SCAN, on three oxides and TiCoSb, whose gaps reach 2.2 eV, it fell short of all 14 measured coefficients, typically by a third."}, "notes": ["BoltzTraP2 interpolated the bands from 137 k-points that symmetry leaves distinct, and misses further points near the edges by about 1 meV.", "Each mass is that of one parabolic band with as many holes and the same conductivity or Seebeck coefficient.", "The values without an axis are for grains of all orientations side by side.", "While one sign of carrier conducts, the coefficient depends on how the relaxation time changes with energy, and not on its length. The second set of values has scattering in proportion to the density of states, which in doped crystals missed measurements by more, nearly always falling short, and sometimes had the wrong sign.", "Doping only moves the Fermi level in the static crystal's bands, which is crude at 10²¹ per cm³. Phonon drag and polarons are left out, and whether the crystal can be so doped or so heated isn't calculated.", "The remaining notes are on the crystal's structure and ground state.", "The gap in r²SCAN is typically 20 to 30% too narrow, by our tests."], "caution": "Some of these results are doubtful; see the notes after them.", "structure": {"cell": {"a": 8.423, "b": 10.719, "c": 5.089}, "sites": [["Zn", "8e", 0.2029, 0.1623, 0], ["H", "4c", 0.3778, 0, 0.1736], ["H", "4c", 0.411, 0, 0.6481], ["Si", "4d", 0, 0.1465, 0.507], ["O", "2a", 0, 0, 0.5937], ["O", "2b", 0, 0.5, 0.0269], ["O", "4c", 0.3042, 0, 0.0276], ["O", "4d", 0, 0.165, 0.191], ["O", "8e", 0.1599, 0.2061, 0.6343]], "relaxed_in": "r²SCAN", "starting_structure": "a measured one from the Crystallography Open Database"}, "values": {"net_doping_per_cm3": [1e+18, 1e+19, 1e+20, 1e+21], "seebeck_coefficient_microvolt_per_K": {"300 K": [738, 539, 343, 157], "600 K": [807, 609, 411, 214], "900 K": [841, 643, 444, 246]}, "seebeck_coefficient_with_scattering_by_density_of_states_microvolt_per_K": {"300 K": [674, 476, 281, 109], "600 K": [768, 570, 372, 181], "900 K": [814, 616, 418, 222]}, "seebeck_coefficient_by_axis_microvolt_per_K": {"a": {"300 K": [708, 510, 312, 126], "600 K": [787, 589, 391, 197], "900 K": [832, 633, 435, 239]}, "b": {"300 K": [814, 615, 416, 208], "600 K": [831, 632, 433, 230], "900 K": [846, 648, 449, 248]}, "c": {"300 K": [713, 514, 317, 131], "600 K": [797, 599, 401, 208], "900 K": [842, 644, 446, 250]}}, "conductivity_over_relaxation_time_1e18_per_ohm_m_s": {"300 K": [0.0057, 0.057, 0.56, 4.9], "600 K": [0.0038, 0.038, 0.37, 3.5], "900 K": [0.0028, 0.028, 0.28, 2.6]}, "conductivity_over_relaxation_time_by_axis_1e18_per_ohm_m_s": {"a": {"300 K": [0.0062, 0.062, 0.6, 4.6], "600 K": [0.0033, 0.033, 0.33, 2.9], "900 K": [0.0023, 0.023, 0.23, 2.1]}, "b": {"300 K": [0.0045, 0.045, 0.46, 5.2], "600 K": [0.0044, 0.044, 0.44, 4.3], "900 K": [0.0035, 0.035, 0.35, 3.3]}, "c": {"300 K": [0.0064, 0.063, 0.62, 4.8], "600 K": [0.0036, 0.036, 0.36, 3.2], "900 K": [0.0026, 0.026, 0.26, 2.4]}}, "fermi_level_below_the_valence_band_top_eV": {"300 K": [-0.16, -0.1, -0.04, 0.03], "600 K": [-0.39, -0.27, -0.15, -0.02], "900 K": [-0.63, -0.45, -0.27, -0.08]}, "conductivity_mass_in_electron_masses": {"300 K": [5.0, 5.0, 5.0, 5.8], "600 K": [7.5, 7.5, 7.5, 8.1], "900 K": [10, 10, 10, 11]}, "seebeck_mass_in_electron_masses": {"300 K": [6.6, 6.6, 6.6, 6.5], "600 K": [5.7, 5.7, 5.7, 5.4], "900 K": [4.9, 4.9, 4.9, 4.7]}, "highest_power_factor_over_relaxation_time_1e10_W_per_m_K2_s": {"300 K": 12, "600 K": 16, "900 K": 16}, "doping_at_that_power_factor_per_cm3": {"300 K": 8e+20, "600 K": 1e+21, "900 K": 1e+21}, "seebeck_coefficient_at_that_power_factor_microvolt_per_K": {"300 K": 172, "600 K": 214, "900 K": 246}, "gap_of_these_bands_eV": 3.84}, "ground_state": {"method": "r²SCAN", "program": "dft", "energy_above_hull_meV_per_atom": 14, "magnetic_order": "none"}, "notes_on_the_results": {"notes": ["The bands have a gap of 3.84 eV, against a gap of 3.84 eV without spin–orbit coupling.", "Within 0.3 eV of their top, the valence bands have maxima at a point near k = (0, 0, 0.6) (2 valleys), at the zone-boundary point k = (0, 0.5, 0.5) (2 valleys, 0.12 eV lower), at the zone-boundary point k = (0.5, 0.5, 0.5) (2 valleys, in one spin–orbit branch, 0.22 eV lower), at the zone-boundary point k = (0.5, 0.5, 0.5) (2 valleys, in one spin–orbit branch, 0.24 eV lower) and further off at other points. Here k is in the reciprocal axes of the conventional cell. Valleys with a barrier of under 15 meV between them count as one. Where the coupling parts the spins, a valley that is named for a point may lie beside it.", "The highest power factor is sought among the dopings of 10¹⁷ to 10²¹ per cm³ that give the coefficient the carriers' own sign, and leave the Fermi level within 0.5 eV of the gap. At 600 and 900 K it is still rising at one of those limits."]}, "run_times": {"this_property": ["r²SCAN+SOC single point with band energies, 3 runs (20 atoms, 45 k-points): from 29 s (bands at 27 k-points) to 59 s (bands at 112 k-points) on 16 vCPUs (Intel Xeon), summing to 2.2 min.", "BoltzTraP2, band interpolation and Boltzmann transport (20 atoms, 26 bands, 137 irreducible k-points): 9 s on 4 vCPUs (AMD EPYC).", "BoltzTraP2, band interpolation and search for valleys (20 atoms, 26 bands, 137 irreducible k-points): 4 s on 4 vCPUs (AMD EPYC).", "Together these used 37 vCPU-minutes."]}}